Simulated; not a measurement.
{"formula": "SrP2O6", "space_group": "C2/c", "property": "effective masses", "method": {"name": "r²SCAN without spin–orbit coupling or phonons, as the bare bands' conductivity masses, averaged over each edge's carriers at 300 K", "program": "The DFT code and BoltzTraP2 26.3.1", "known_error": "We have no test on bands as narrow as its holes', whose masses depend strongly on the functional, and whose real carriers often hop as small polarons, while in our tests the electrons' masses of 12 semiconductors were 8% off HSE06's."}, "notes": ["A carrier's mass is the harmonic mean over directions.", "The distance to the next band is the least at one k-point, among the states within 0.1 eV of the edge.", "The remaining notes are on the crystal's structure and ground state.", "The gap in r²SCAN is typically 20 to 30% too narrow, by our tests."], "structure": {"cell": {"a": 10.618, "b": 10.648, "c": 4.601, "beta": 97.13}, "sites": [["Sr", "4e", 0, 0.1413, 0.25], ["P", "8f", 0.2277, 0.4177, 0.1731], ["O", "8f", 0.1293, 0.0847, 0.7742], ["O", "8f", 0.1555, 0.3047, 0.2335], ["O", "8f", 0.1819, 0.4619, 0.846]], "relaxed_in": "r²SCAN", "starting_structure": "a calculated one from the Alexandria database"}, "values": {"electron_mass_mₑ": 0.52, "electron_masses_by_direction_mₑ": {"along c": 0.49, "along b": 0.51, "normal to the bc plane": 0.55}, "electron_density_of_states_mass_mₑ": 0.51, "effective_density_of_conduction_states_at_300_K_per_cm3": 9.2e+18, "conduction_bottom_at": "Γ", "distance_to_the_next_conduction_band_eV": 1.64, "hole_mass_mₑ": 6.6, "hole_masses_by_direction_mₑ": {"at 3° from a": 3.2, "at 3° from the normal to the ab plane": 8.6, "along b": 40}, "hole_density_of_states_mass_mₑ": 6.5, "effective_density_of_valence_states_at_300_K_per_cm3": 4.2e+20, "valence_top_at": "Γ", "distance_to_the_next_valence_band_eV": 0.03}, "ground_state": {"method": "r²SCAN", "program": "dft", "energy_above_hull_meV_per_atom": 22, "magnetic_order": "none"}, "notes_on_the_results": {"notes": ["The remaining notes are on the crystal's structure and ground state.", "The crystal lies 22 meV per atom above another structure of this formula, a measured one (COD 8104077) in space group P2_1/c."]}, "run_times": {"this_property": ["r²SCAN single point with band energies, 5 runs (18 atoms, 36 k-points): from 9 s (bands at 65 k-points) to 19 s (bands at 283 k-points) on 16 vCPUs (AMD EPYC), summing to 71 s.", "BoltzTraP2, band interpolation and Boltzmann transport (18 atoms, 7 bands, 453 irreducible k-points): 5 s on 4 vCPUs (AMD EPYC).", "Together these used 19 vCPU-minutes."]}}